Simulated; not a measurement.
{"material": "Mg2Ni3Si", "space_group": "R-3m (166)", "method": "Plane-wave PAW DFT in our DFT code, on a perfect, fully ordered crystal, which may really be disordered, or stable only at another pressure or temperature. The main method, r²SCAN, relaxed it at 0 K within its space group, and searched its primitive cell for a lower electronic or magnetic state. Its Fermi surface is in r²SCAN, PBEsol, LAK (the meta-GGA of Lebeda, Aschebrock and Kümmel) and HSE06, all from that structure and any moments, with no further search. Spin–orbit coupling is left out unless it's named. The interpolated bands were cut into sheets at a row of energies, for a thermal mean at 295 K, and Chambers's formula was summed over the electrons' semiclassical orbits on them, without magnetic breakdown. Except in any section on phonons, the scattering isn't calculated. Every state is assumed to have either the same mean free path λ or the same relaxation time, whose size then cancels from the weak-field Hall coefficient.", "definitions": "The Hall tensor R is that of E = (R B) × J, and is negative for electrons. Its mean is a third of its trace. The Hall density is 1/|eR|, from that mean, and counts the carriers only for a single round pocket. ρλ is the resistivity times an equal path, and its mean is that of the mean conductivity. The Hall mobility is the size of the mean R over the mean resistivity, so in an anisotropic metal it mixes directions. It's left out where the anisotropy is extreme, or puts it above the mobility for every choice of axes. The ballistic conductance is per area of the named plane. x lies along a, y in the plane of a and b, and z at right angles to both.", "tests": "Our tests, as shares of a Hall tensor's largest component (or of 0.5e-10 m³/C, if that is more), for assumed scattering: in the main method, finer meshes and sheets moved about 4,000 metals' tensors at 0 K by a median 0.3%, about one in 100 by over 10%, and the worst by 56%. Our own sum over the triangles stands in for the orbits where the usual sheets failed, where ρλ differs over tenfold between directions, or where the tensors at 0 and 295 K lie very far apart. In PBEsol, VASP with BoltzTraP2 repeated 131 cells of up to 8 atoms within a median 2.5% for equal paths and 5% for equal times, though a tenth were over about 20% off, and the worst 73%. The finer settings moved the mean transverse magnetoresistance at 100 T nm by a median 0.3% of itself and up to 20%, where it's over 0.001%. HSE06's k-mesh is twice as coarse as the others', and neither it nor the phonons' meshes were tested.", "lab_check": "Our Hall coefficients missed their lab check, which was fixed beforehand for equal paths. In 15 nonmagnetic compounds at room temperature, two of them silicides and none an aluminide, the main method's differed from the measured ones by a median 59%, with one sign wrong, and 5 of 14 elements' signs were wrong too. For equal times the compounds' differed by 57%, with no sign wrong. With the phonons' own scattering they differed by 39%, with no sign wrong, in the 14 that gave a value. Most of the measurements are of films or were read off figures, and three doubtful ones were left out. Other studies of three of our worst misses, which we looked for only afterwards, differ from those used by up to tenfold and lie nearer to ours, so these figures may overstate our errors up to twofold.", "doubts": ["Some of these results are doubtful; see the notes after them."], "with_the_phonons'_scattering": "Its phonons weren't calculated, so its stability is unchecked too.", "Hall_coefficient_at_295_K_for_assumed_scattering_1e-10_m3_C": {"r²SCAN": {"equal_mean_free_paths": {"field along a": 2.68, "field along c": 6.75, "mean": 4.04}, "equal_relaxation_times": {"field along a": -1.19, "field along c": 2.31, "mean": -0.028}}, "PBEsol": {"equal_mean_free_paths": {"field along a": 2.42, "field along c": 3.67, "mean": 2.84}, "equal_relaxation_times": {"field along a": -0.899, "field along c": 1.78, "mean": -0.007}}, "LAK": {"equal_mean_free_paths": {"field along a": 1.85, "field along c": 6.93, "mean": 3.54}, "equal_relaxation_times": {"field along a": -1.81, "field along c": 2.44, "mean": -0.396}}, "HSE06": {"equal_mean_free_paths": {"field along a": 2.48, "field along c": 5.58, "mean": 3.52}, "equal_relaxation_times": {"field along a": -1.44, "field along c": 0.406, "mean": -0.823}}}, "its_mean_for_equal_paths": {"sign": "All 4 methods with a value have it positive, though they share that assumption.", "range_across_methods_1e-10_m3_C": 1.2, "as_percent_of_their_mean_size": 34.0, "equal_times_give_the_opposite_sign_in": ["LAK", "HSE06"]}, "from_that_mean": {"r²SCAN": {"sign": "as of holes", "Hall_density_1e22_per_cm3": 1.55, "Hall_density_per_atom": 0.2, "Hall_mobility_for_each_nm_of_path_cm2_V_s": 2.48}, "PBEsol": {"sign": "as of holes", "Hall_density_1e22_per_cm3": 2.2, "Hall_density_per_atom": 0.284, "Hall_mobility_for_each_nm_of_path_cm2_V_s": 1.69}}, "by_band_in_r²SCAN_for_equal_paths": {"about": "The bands near the Fermi level, upwards in energy, but for those with next to no part. Two that a screw axis sticks together on a face of the zone count as one.", "bands": [{"percent_of_the_conductivity": 0.0, "part_of_the_mean_Hall_coefficient_1e-10_m3_C": 0.06}, {"percent_of_the_conductivity": 47.7, "part_of_the_mean_Hall_coefficient_1e-10_m3_C": 9.44}, {"percent_of_the_conductivity": 52.2, "part_of_the_mean_Hall_coefficient_1e-10_m3_C": -5.46}]}, "magnetoresistance": {"about": "The rise of the resistivity in a field, in % and to no finer than 0.001, for equal paths. It depends only on the field times the path. A mean is over fields and currents along x, y and z. These values have no lab check.", "transverse_mean": {"r²SCAN": {"100 T nm": 2.2, "1000 T nm": 70.0}, "PBEsol": {"100 T nm": 2.6, "1000 T nm": 76.0}, "LAK": {"100 T nm": 1.8, "1000 T nm": 63.0}, "HSE06": {"100 T nm": 2.0, "1000 T nm": 69.0}}, "longitudinal_mean": {"r²SCAN": {"100 T nm": 1.2, "1000 T nm": 33.0}, "PBEsol": {"100 T nm": 1.4, "1000 T nm": 35.0}, "LAK": {"100 T nm": 1.0, "1000 T nm": 33.0}, "HSE06": {"100 T nm": 1.2, "1000 T nm": 38.0}}, "in_r²SCAN_at_100_T_nm": {"field along x": {"current along x": 1.5, "current along y": 3.0, "current along z": 2.2}, "field along y": {"current along x": 3.0, "current along y": 1.5, "current along z": 2.2}, "field along z": {"current along x": 1.3, "current along y": 1.3, "current along z": 0.52}}}, "Fermi_surface": {"r²SCAN": {"rho_lambda_1e-16_ohm_m2": {"along a": 27.8, "along c": 8.88, "mean": 16.3}, "mean_speed_1e5_m_s": 4.67, "ballistic_conductance_1e15_S_m2": {"(0001)": 0.678, "(10-10)": 0.344, "(11-20)": 0.336, "(10-11)": 0.361}}, "PBEsol": {"rho_lambda_1e-16_ohm_m2": {"along a": 29.1, "along c": 9.09, "mean": 16.8}, "mean_speed_1e5_m_s": 4.3, "ballistic_conductance_1e15_S_m2": {"(0001)": 0.662, "(10-10)": 0.33, "(11-20)": 0.323, "(10-11)": 0.35}}, "LAK": {"rho_lambda_1e-16_ohm_m2": {"along a": 27.5, "along c": 8.73, "mean": 16.0}, "mean_speed_1e5_m_s": 4.82, "ballistic_conductance_1e15_S_m2": {"(0001)": 0.687, "(10-10)": 0.347, "(11-20)": 0.339, "(10-11)": 0.365}}, "HSE06": {"rho_lambda_1e-16_ohm_m2": {"along a": 29.0, "along c": 8.79, "mean": 16.4}, "mean_speed_1e5_m_s": 7.38, "ballistic_conductance_1e15_S_m2": {"(0001)": 0.687, "(10-10)": 0.335, "(11-20)": 0.334, "(10-11)": 0.356}}}, "at_0_K": {"Hall_coefficient_1e-10_m3_C": {"r²SCAN": {"equal_mean_free_paths": {"field along a": 4.07, "field along c": 11.2, "mean": 6.46}, "equal_relaxation_times": {"field along a": -0.891, "field along c": 3.42, "mean": 0.546}}}, "largest_change_of_a_component_with_finer_meshes_and_sheets_in_r²SCAN": {"equal_mean_free_paths": {"1e-10_m3_C": 0.026, "percent_of_the_largest_component": 0.2}, "equal_relaxation_times": {"1e-10_m3_C": 0.007, "percent_of_the_largest_component": 0.2}}}, "copper_calculated_likewise": {"Hall_coefficient_at_295_K_1e-10_m3_C": {"with_the_phonons'_scattering": {"r²SCAN": -0.399, "PBEsol": -0.389, "RPBE": -0.477}, "equal_mean_free_paths": {"r²SCAN": -0.357, "PBEsol": -0.358, "LAK": -0.35, "HSE06": -0.375}, "equal_relaxation_times": {"r²SCAN": -0.452, "PBEsol": -0.453, "LAK": -0.444, "HSE06": -0.472}}, "transverse_magnetoresistance_at_100_T_nm_percent": {"r²SCAN": 0.027, "PBEsol": 0.027, "LAK": 0.027, "HSE06": 0.028}}, "structure_in_r²SCAN": {"conventional_cell": {"lengths_A": [4.9487, 4.9487, 10.9702], "angles_deg": [90.0, 90.0, 120.0]}, "primitive_vectors_A": [[2.4744, 1.4286, 3.6567], [-2.4744, 1.4286, 3.6567], [0.0, -2.8572, 3.6567]], "fractional_sites": [["Mg", 0.3746, 0.3746, 0.3746], ["Mg", 0.6254, 0.6254, 0.6254], ["Ni", 0.0, 0.0, 0.5], ["Ni", 0.5, 0.0, 0.0], ["Ni", 0.0, 0.5, 0.0], ["Si", 0.0, 0.0, 0.0]]}, "notes_on_the_results": {"doubts": ["In HSE06 the program warned of a possible lower state, with a gap or unpaired spins, though true metals can get that warning too. None was searched for.", "For a field along at least one axis, the Hall coefficient's sign depends on the scattering.", "In r²SCAN its ρλ differs 3.1-fold between directions, so a polycrystal's Hall coefficient can lie far from this mean."]}, "run_times": ["r²SCAN relaxation of the crystal, with a search for lower electronic states, in our DFT code (6 atoms): 97 s on 32 vCPUs (AMD EPYC 9755).", "r²SCAN Fermi sheets at 295 K, with their orbits in a magnetic field, in our DFT code (6 atoms): 163 s on 16 vCPUs (Intel Xeon).", "r²SCAN Fermi sheets at 0 K, with their orbits in a magnetic field, in our DFT code, 2 runs (6 atoms): 18 to 44 s each on 16 vCPUs (AMD EPYC, Intel Xeon).", "PBEsol Fermi sheets at 295 K, with their orbits in a magnetic field, in our DFT code (6 atoms): 138 s on 16 vCPUs (AMD EPYC).", "LAK Fermi sheets at 295 K, with their orbits in a magnetic field, in our DFT code (6 atoms): 142 s on 16 vCPUs (Intel Xeon).", "HSE06 Fermi sheets at 295 K, with their orbits in a magnetic field, in our DFT code (6 atoms): 117 s on 16 vCPUs (AMD EPYC)."]}